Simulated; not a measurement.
{"formula": "RbAuI3", "space_group": "C2/m", "property": "Seebeck coefficient against doping and temperature", "of": {"carriers": "electrons"}, "method": {"name": "Boltzmann equation at a constant relaxation time, on r²SCAN's bands with spin–orbit coupling and without rVV10", "program": "The DFT code and BoltzTraP2 26.3.1", "known_error": "In our tests on 18 doped crystals with gaps under 1 eV in r²SCAN, it missed 76 measured coefficients by 24 μV/K in the median, and nine in ten by under 100."}, "notes": ["BoltzTraP2 interpolated the bands from 488 k-points that symmetry leaves distinct, and misses further points near the edges by about 2 meV.", "The undoped values hang on the gap, and the coefficient above all on the assumption that electrons and holes have the same relaxation time. At 300 K they hold only for a perfect crystal, since a real one's defects can outnumber so few carriers.", "Each mass is that of one parabolic band with as many electrons and the same conductivity or Seebeck coefficient. Those are of the electrons alone, and count the undoped crystal's own among them.", "While one sign of carrier conducts, the coefficient depends on how the relaxation time changes with energy, and not on its length. The second set of values has scattering in proportion to the density of states, which in doped crystals missed measurements by more, nearly always falling short, and sometimes had the wrong sign.", "The highest power factor is sought among the dopings of 10¹⁷ to 10²¹ per cm³ that give the coefficient the carriers' own sign, and leave the Fermi level within 0.5 eV of the gap.", "Doping only moves the Fermi level in the static crystal's bands, which is crude at 10²¹ per cm³. Phonon drag and polarons are left out, and whether the crystal can be so doped or so heated isn't calculated."], "caution": "Some of these results are doubtful; see the notes after them.", "values": {"net_doping_per_cm3": [1e+18, 1e+19, 1e+20, 1e+21], "seebeck_coefficient_microvolt_per_K": {"300 K": [-466, -268, -82, -23], "600 K": [-391, -328, -139, -40], "900 K": [-213, -280, -181, -54]}, "seebeck_coefficient_with_scattering_by_density_of_states_microvolt_per_K": {"300 K": [-451, -254, -69, 23], "600 K": [-435, -308, -113, 29], "900 K": [-301, -292, -142, 21]}, "seebeck_coefficient_by_axis_microvolt_per_K": {"best conducting": {"300 K": [-464, -266, -80, -18], "600 K": [-440, -326, -134, -32], "900 K": [-279, -302, -174, -43]}, "second": {"300 K": [-470, -273, -88, -29], "600 K": [-312, -335, -149, -52], "900 K": [-134, -250, -195, -67]}, "third": {"300 K": [-493, -301, -136, -46], "600 K": [586, -286, -243, -80], "900 K": [462, 374, -256, -98]}}, "conductivity_over_relaxation_time_1e18_per_ohm_m_s": {"300 K": [0.11, 1.1, 9.9, 46], "600 K": [0.15, 0.97, 8.8, 44], "900 K": [0.82, 1.2, 7.7, 41]}, "conductivity_over_relaxation_time_by_axis_1e18_per_ohm_m_s": {"best conducting": {"300 K": [0.24, 2.4, 21, 79], "600 K": [0.29, 2.0, 18, 76], "900 K": [1.5, 2.4, 15, 71]}, "second": {"300 K": [0.097, 0.96, 8.9, 58], "600 K": [0.14, 0.89, 8.3, 54], "900 K": [0.89, 1.2, 7.6, 50]}, "third": {"300 K": [0.0002, 0.002, 0.025, 1.1], "600 K": [0.003, 0.0033, 0.036, 0.99], "900 K": [0.043, 0.028, 0.052, 0.87]}}, "undoped_seebeck_coefficient_microvolt_per_K": {"300 K": -295, "600 K": -230, "900 K": -198}, "undoped_seebeck_coefficient_with_scattering_by_density_of_states_microvolt_per_K": {"300 K": -417, "600 K": -385, "900 K": -298}, "undoped_seebeck_coefficient_by_axis_microvolt_per_K": {"best conducting": {"300 K": -636, "600 K": -364, "900 K": -271}, "second": {"300 K": 124, "600 K": -60, "900 K": -112}, "third": {"300 K": 1007, "600 K": 645, "900 K": 466}}, "undoped_conductivity_over_relaxation_time_1e18_per_ohm_m_s": {"300 K": 0.00029, "600 K": 0.095, "900 K": 0.79}, "undoped_conductivity_over_relaxation_time_by_axis_1e18_per_ohm_m_s": {"best conducting": {"300 K": 0.00049, "600 K": 0.17, "900 K": 1.4}, "second": {"300 K": 0.00036, "600 K": 0.11, "900 K": 0.87}, "third": {"300 K": 1.2e-05, "600 K": 0.0052, "900 K": 0.046}}, "undoped_carriers_of_each_sign_per_cm3": {"300 K": 1700000000000000.0, "600 K": 7.1e+17, "900 K": 7.3e+18}, "fermi_level_above_the_conduction_band_bottom_eV": {"300 K": [-0.09, -0.02, 0.08, 0.4], "600 K": [-0.2, -0.09, 0.06, 0.38], "900 K": [-0.2, -0.16, 0.02, 0.36]}, "conductivity_mass_in_electron_masses": {"300 K": [0.25, 0.25, 0.29, 0.61], "600 K": [0.29, 0.29, 0.32, 0.65], "900 K": [0.34, 0.34, 0.37, 0.7]}, "seebeck_mass_in_electron_masses": {"300 K": [0.81, 0.79, 0.62, 0.76], "600 K": [0.66, 0.65, 0.59, 0.67], "900 K": [0.61, 0.61, 0.59, 0.6]}, "highest_power_factor_over_relaxation_time_1e10_W_per_m_K2_s": {"300 K": 10, "600 K": 18, "900 K": 25}, "doping_at_that_power_factor_per_cm3": {"300 K": 3e+19, "600 K": 6e+19, "900 K": 1e+20}, "seebeck_coefficient_at_that_power_factor_microvolt_per_K": {"300 K": -174, "600 K": -176, "900 K": -170}, "gap_of_these_bands_eV": 0.51}, "structure": {"cell": {"a": 13.411, "b": 7.923, "c": 8.559, "beta": 119.11}, "sites": [["Rb", "4i", 0.2265, 0, 0.7223], ["Au", "2a", 0, 0, 0], ["Au", "2d", 0, 0.5, 0.5], ["I", "4i", 0.2221, 0, 0.1485], ["I", "8j", 0.0355, 0.2625, 0.3094]], "relaxed_in": "r²SCAN+rVV10", "starting_structure": "a measured one from the Crystallography Open Database"}, "ground_state": {"method": "r²SCAN+rVV10", "program": "dft", "energy_above_hull_meV_per_atom": 0, "magnetic_order": "none"}, "notes_on_the_results": {"notes": ["The undoped crystal's own electrons and holes change the coefficient by 10 μV/K or more up to 10¹⁸ per cm³ at 600 K and up to 10¹⁹ at 900 K, and the second set's often at heavier doping and lower temperature too. Those values hang on the gap, and on giving electrons and holes the same relaxation time. r²SCAN usually makes a gap too narrow. HSE06 gives these bands a gap of 0.79 eV.", "The bands have a gap of 0.51 eV, against a gap of 0.59 eV without spin–orbit coupling.", "Within 0.3 eV of their bottom, the conduction bands have minima at the zone-boundary point k = (0.5, 0.5, 0) (one valley) and at the zone-boundary point k = (1, 0, −0.5) (one valley, 0.26 eV higher). Here k is in the reciprocal axes of the conventional cell. Valleys with a barrier of under 15 meV between them count as one.", "The values without an axis are for grains of all orientations side by side. In so low a symmetry the axes are the conductivity's principal ones, which are found anew at each doping and temperature. It can conduct under 5% as well along the third as it does at best, so the coefficient there is of little use, and a few carriers of the other sign can set it.", "The remaining notes are on the crystal's structure and ground state.", "In our tests on compounds of Rh, Ir, Pd, Pt or Au with oxygen or a halogen, so narrow a gap in r²SCAN+rVV10 was typically 45 to 65% narrower than HSE06's, which may itself be too wide."]}, "run_times": {"this_property": ["r²SCAN single point, 2 runs (10 atoms): 11 s (24 k-points) and 30 s (100 k-points) on 4 vCPUs (AMD EPYC).", "r²SCAN single point with band energies, 2 runs (10 atoms, 60 k-points): 12 s (bands at 59 k-points) and 18 s (bands at 118 k-points) on 16 vCPUs (AMD EPYC).", "r²SCAN single point with band energies, 3 runs (10 atoms, 60 k-points): from 23 s (bands at 15 k-points) to 30 s (bands at 30 k-points) on 4 vCPUs (AMD EPYC), summing to 77 s.", "r²SCAN+SOC single point with band energies, 4 runs (10 atoms, 48 k-points): from 23 s (bands at 33 k-points) to 80 s (bands at 198 k-points) on 16 vCPUs (AMD EPYC), summing to 4.0 min.", "BoltzTraP2, band interpolation and Boltzmann transport (10 atoms, 8 bands, 488 irreducible k-points): 15 s on 4 vCPUs (AMD EPYC).", "BoltzTraP2, band interpolation and search for valleys (10 atoms, 8 bands, 488 irreducible k-points): 12 s on 4 vCPUs (AMD EPYC).", "Together these used 81 vCPU-minutes."]}}